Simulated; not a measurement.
{"formula": "Pu3Co", "space_group": "Cmcm", "property": "Bader charges", "method": {"name": "r²SCAN, with Bader's analysis of the density", "program": "our DFT code", "known_error": "In our tests on over 100 crystals, our DFT code's and VASP's mean charges of an element differed by 0.01 e in the median, and by about 0.3 e at most, in perchlorates, where our DFT code's match a calculation with all the electrons."}, "notes": ["A Bader charge is not an oxidation state: in a salt it's usually smaller, and in an alloy it also counts how the atoms share the space.", "Our own script averages the atoms' charges, and gives any maximum of the density on a bond between two like atoms of a non-metal or metalloid to those atoms.", "Electrons between the atoms, as in an electride, count as an atom's unless the density has a maximum there.", "The values leave out spin–orbit coupling.", "The remaining notes are on the crystal's structure and ground state.", "A partly filled 5f shell has several states in r²SCAN, and a calculation can end in one that is up to 0.1 eV per atom above the lowest, with another gap and another ranking of the magnetic orders. In our tests, r²SCAN's volumes for metals with moments on plutonium ran from 6% too small to 10% too large.", "The ground state's moments on plutonium are the spins alone, without the orbital moments that spin–orbit coupling brings. The real moments on plutonium, and their order, may be quite different, and in many such metals they vanish.", "DFT can miss strong correlation in the 5f bands of plutonium, so the real states at the Fermi level may be quite different.", "r²SCAN can give a metal moments that are too large, or that the real one lacks, and can choose the wrong order."], "caution": "The crystal's structure or ground state is in some doubt; see the notes after the results.", "values": {"mean_charges_e": {"Pu": 0.38, "Co": -1.15}, "mean_basin_volumes_Å3": {"Pu": 25.3, "Co": 18.1}}, "structure": {"cell": {"a": 3.496, "b": 11.691, "c": 9.204}, "sites": [["Pu", "4c", 0, 0.0761, 0.25], ["Pu", "8f", 0, 0.3636, 0.0603], ["Co", "4c", 0, 0.7684, 0.25]], "relaxed_in": "r²SCAN", "starting_structure": "a measured one from the Crystallography Open Database"}, "ground_state": {"method": "r²SCAN", "program": "our DFT code", "energy_above_hull_meV_per_atom": 0, "magnetic_order": "antiferromagnetic"}, "notes_on_the_results": {"notes": ["The remaining notes are on the crystal's structure and ground state.", "Its volume ends 7% larger and its cell's b ends 7% longer than in the measured structure from which it began, which is beyond the usual error."]}, "run_times": {"this_property": ["Our DFT code, r²SCAN single point with Bader charges (16 atoms, 288 k-points, spin-polarised): 4.5 min on 16 vCPUs (AMD EPYC)."]}}